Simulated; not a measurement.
{"formula": "AlO(OH)", "space_group": "Pmn2_1", "property": "relaxed structure and ground state", "method": {"name": "B3LYP", "program": "dft", "in_general": "The crystal is relaxed with density functional theory in a plane-wave PAW code, using B3LYP, a hybrid functional that was fitted to molecules, with a fifth of exact exchange, with spin. DFT starts from a learned potential's guess (PET-MAD or PET-OMat) where that lies near the starting structure, and from the starting structure too where the guess goes far. A few collinear magnetic orders are tried wherever a moment survives, and the relaxation keeps the starting symmetry unless such an order lowers it. All this is at 0 K, for perfectly ordered crystals, without zero-point energy, spin–orbit coupling, a Hubbard U or long-range dispersion forces. Here r²SCAN relaxes each crystal first and searches its magnetic orders. B3LYP then relaxes it again on a coarser k-mesh, and its energy is corrected to the usual mesh by the change that r²SCAN shows between the two. In HSE06, where we tested it, that leaves an error of about 2 meV per atom in an insulator, and up to 20 in a metal. Where both functionals give a crystal no moments and a gap of over 0.15 eV, and r²SCAN shows that the coarser mesh displaces its structure, that is corrected in the same way."}, "values": {"volume_Å3_per_atom": 7.27, "density_g_per_cm3": 3.43, "formation_energy_eV_per_atom": -2.475, "band_gap_eV": 7.94, "least_direct_gap_eV": 8.0, "magnetic_order": "none"}, "structure": {"cell": {"a": 2.841, "b": 4.288, "c": 4.774}, "sites": [["Al", "2a", 0, 0.2165, 0], ["O", "2a", 0, -0.003, 0.3371], ["O", "2a", 0, 0.5077, 0.64], ["H", "2a", 0, 0.3203, 0.517]], "relaxed_in": "B3LYP", "starting_structure": "a measured one from the Crystallography Open Database", "before_relaxation": {"space_group": "Pmn2_1", "cell": {"a": 2.832, "b": 4.224, "c": 4.712}, "sites": [["Al", "2a", 0, 0.2251, 0], ["O", "2a", 0, 0.0013, 0.344], ["O", "2a", 0, 0.5008, 0.647], ["H", "2a", 0, 0.3002, 0.5166]]}}, "measured": ["Measured at an unlisted temperature: a = 2.832 Å, b = 4.224 Å and c = 4.712 Å (Komatsu et al., Physics and Chemistry of Minerals 38, 727, 2011; COD 1544547). That crystal was made under high pressure. The relaxed volume is 3.2% larger. In the measured cell, the relaxed fractional coordinates put every atom within 0.09 Å of its measured place."], "notes_on_the_results": {"notes": ["Relaxed AlO(OH): space group Pmn2_1, 8 atoms in the primitive cell, 7.27 Å³ per atom, 3.43 g/cm³", "Neighbours: Al has 6 O (3 at 1.86, 2 at 1.97 and 1 at 2.12 Å) [AlO₆ octahedron, uneven bonds, angles 83 to 100°]. O1 has 1 H at 1.63 Å on another atom and 3 Al at 1.86 Å. O2 has 1 H at 1.00 Å and 3 Al (2 at 1.97 and 1 at 2.12 Å). H has 1 O at 1.00 Å, and faces 1 O at 1.63 Å (O–H···O 176°). The shortest Al–Al distance is 2.84 Å.", "Formation energy: −2.475 eV per atom, from fcc Al (space group Fm-3m), O₂ molecules and H₂ molecules.", "Magnetism: no moments.", "r²SCAN had relaxed the crystal to 7.05 Å³ per atom.", "Band gap (B3LYP): 7.94 eV, indirect, from the zone-boundary point k = (0, 0.5, 0) to Γ. The least direct gap is 8.00 eV, at Γ. On this structure r²SCAN's gap is 6.49 eV, and its least direct gap is 6.56 eV. Here k is in the reciprocal axes of the conventional cell."]}, "run_times": {"this_calculation": ["r²SCAN single point, 4 runs (8 atoms): from 4 s (54 k-points) to 6 s (648 k-points) on 4 vCPUs (AMD EPYC), summing to 21 s.", "r²SCAN relaxation (8 atoms, 144 k-points, 6 steps): 9 s on 4 vCPUs (AMD EPYC).", "B3LYP relaxation (8 atoms, 54 k-points, 7 steps): 14 s on 16 vCPUs (Intel Xeon).", "r²SCAN single point with band energies, 2 runs (8 atoms, 144 k-points): 4 s (bands at 16 k-points) and 6 s (bands at 176 k-points) on 4 vCPUs (AMD EPYC).", "B3LYP single point with band energies (8 atoms, 108 k-points, bands at 1 k-point): 12 s on 16 vCPUs (Intel Xeon).", "Together these used 9.6 vCPU-minutes."]}}